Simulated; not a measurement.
{"material": "AuGa on diamond(111)", "family": "contacts to diamond", "design": {"semiconductor": "diamond", "face": "(111)", "contact": "AuGa", "termination": null}, "name": "AuGa on diamond(111)", "semiconductor": "diamond", "semiconductor_face": "(111)", "contact": "AuGa", "contact_structure": "relaxed from COD 9008926", "contact_space_group": "Pnma", "spin": "none, so any magnetic order is left out", "terminating_element": null, "segregated_element": null, "method": "Periodic cells of alternating semiconductor and contact, each with two interfaces and its own orientation of the contact, which takes the strain. The learned potential PET-MAD chose each cell's endings and arrangement. Our DFT code then relaxed all but the semiconductor's middle in r²SCAN (PAW, 480 eV). A barrier joins r²SCAN's Fermi level to the bulk's HSE06 band edges through the electrostatic potential in that middle, with spin–orbit coupling in the valence edge. It and the interface energy are means of the cell's two interfaces. The interface energy is against the bulk semiconductor and the strained contact, whose strain energy is the learned potential's, at the chemical potentials given, which are in the middle of any range that is left free, and against the pure element for any added atoms. That with no reservoir has each cell at the potentials that favour it least, of those that the two crystals allow. A relaxation has settled once its forces are under 0.12 eV/Å and the next step promises under 0.03 eV, or once they are under 0.35 eV/Å and two steps have gained under 0.03 eV.", "check_against_measurements": {"summary": "This method failed its comparison with measurements on such contacts. Against published hole barriers of 38 contacts on bare or terminated diamond, it was 0.62 eV off (root mean square), and 0.31 eV too high on average. The difference between two contacts or terminations was 0.66 eV off, which ties with the 0.67 eV of predicting none. Compounds and interface energies are unchecked. That comparison came before terminated faces were made to keep their order, and a rerun of most of those cases was no better. The calculated gap is 5.30 eV, against a measured 5.47 (as quoted by Baumann and Nemanich, Journal of Applied Physics 83, 2072, 1998). So these values are this method's, and aren't known to be a real contact's.", "properties": {}}, "notes": ["every interface is clean and at 0 K; the search lets the outer 3 to 4 Å of each crystal mix, which for a reactive metal can take up most or all of the contact, as that may be only 11 Å thick", "the search is short and can miss the lowest arrangement, and the barriers have no image lowering or band bending", "the k-mesh is shifted to leave out the zone's centre, so states at a band's very edge aren't sampled; a negative barrier means that the Fermi level lies in the band, and its size is rough", "VASP supplied the band edges' small steps from the k-mesh to the true extrema, and the spin–orbit shift"], "electron_barrier_eV": 4.31, "hole_barrier_eV": 0.99, "hse06_band_gap_eV": 5.3, "interface_energy_J_per_m2": 3.53, "interface_energy_with_no_reservoir_J_per_m2": 3.74, "values_are": "means over the cells", "cells_without_a_result": 0, "barrier_standard_error_eV": 0.1, "barrier_standard_error_is": "from the 0.14 eV by which such a contact's cells usually scatter", "chemical_potentials_against_the_elements_eV": {"C": 0.0, "Au": -0.22, "Ga": -0.22}, "cells": [{"contact_face": "(100)", "contact_strains_percent": [4.8, 3.0], "area_angstrom2": 49.4, "formula": "C162Au20Ga26", "electron_barrier_eV": 4.28, "hole_barrier_eV": 1.01, "interface_energy_J_per_m2": 3.58, "k_mesh": [4, 4, 1], "largest_force_eV_per_angstrom": 0.197, "relaxation_settled": true, "thickest_mixed_layer_angstrom": 0.0, "contact_atoms": 46, "contact_atoms_over_3.6_angstrom_from_the_semiconductors": 34, "structure_from_the_learned_potential": {"lattice_angstrom": [[7.553, 0.0, 0.0], [-3.777, 6.541, 0.0], [2.572, -0.348, 35.693]], "species": ["Ga", "Ga", "Au", "Au", "Au", "Au", "Ga", "Ga", "Ga", "Ga", "Ga", "C", "C", "C", "C", "C", "C", "C", "C", "C", "C", "C", "C", "C", "C", "C", "C", "C", "C", "C", "C", "C", "C", "C", "C", "C", "C", "C", "C", "C", "C", "C", "C", "C", "C", "C", "C", "C", "C", "C", "C", "C", "C", "C", "C", "C", "C", "C", "C", "C", "C", "C", "C", "C", "C", "C", "C", "C", "C", "C", "C", "C", "C", "C", "C", "C", "C", "C", "C", "C", "C", "C", "C", "C", "C", "C", "C", "C", "C", "C", "C", "C", "C", "C", "C", "C", "C", "C", "C", "C", "C", "C", "C", "C", "C", "C", "C", "C", "C", "C", "C", "C", "C", "C", "C", "C", "C", "C", "C", "C", "C", "C", "C", "C", "C", "C", "C", "C", "C", "C", "C", "C", "C", "C", "C", "C", "C", "C", "C", "C", "C", "C", "C", "C", "C", "C", "C", "C", "C", "C", "C", "C", "C", "C", "C", "C", "C", "C", "C", "C", "C", "C", "C", "C", "C", "C", "C", "C", "C", "C", "C", "C", "C", "Ga", "Ga", "Ga", "Ga", "Ga", "Au", "Au", "Au", "Au", "Ga", "Ga", "Ga", "Ga", "Au", "Au", "Au", "Au", "Ga", "Ga", "Ga", "Ga", "Au", "Au", "Au", "Au", "Ga", "Ga", "Ga", "Ga", "Au", "Au", "Au", "Au", "Ga", "Ga"], "cartesian_positions_angstrom": [[4.363, 3.635, -13.048], [0.654, 3.627, -13.06], [-1.261, 5.103, -12.105], [0.924, 1.254, -12.079], [4.106, 1.257, -12.073], [2.499, 5.158, -11.941], [2.513, 2.85, -10.649], [6.294, 1.021, -10.656], [0.334, 5.96, -10.188], [-2.85, 5.963, -10.188], [-1.265, 3.511, -10.124], [2.524, 2.898, -8.562], [6.302, 0.734, -8.51], [1.231, 5.1, -8.47], [3.799, 5.112, -8.471], [3.781, 0.691, -8.469], [5.06, 2.92, -8.463], [1.25, 0.684, -8.47], [-0.021, 2.929, -8.461], [-1.252, 5.081, -8.357], [3.793, 3.643, -8.066], [1.255, 3.636, -8.065], [2.515, 1.431, -8.072], [2.512, 5.824, -8.042], [5.04, 1.447, -8.037], [0.003, 1.456, -8.036], [0.005, 5.812, -7.901], [-2.515, 5.803, -7.903], [-1.261, 3.636, -7.896], [3.773, 3.634, -6.441], [1.262, 3.636, -6.44], [2.518, 1.456, -6.444], [-0.001, 1.458, -6.428], [5.035, 1.46, -6.428], [2.522, 5.826, -6.433], [0.002, 5.814, -6.371], [-1.256, 3.632, -6.368], [-2.521, 5.814, -6.374], [3.774, 2.183, -5.931], [1.26, 2.181, -5.934], [2.519, 4.367, -5.938], [-0.003, 0.009, -5.902], [5.043, 0.007, -5.913], [-1.259, 2.173, -5.903], [5.028, 4.356, -5.896], [-1.261, 6.547, -5.894], [0.009, 4.357, -5.891], [3.773, 2.184, -4.37], [2.521, 4.362, -4.374], [1.261, 2.18, -4.373], [5.038, 0.002, -4.364], [5.024, 4.357, -4.359], [7.548, 0.005, -4.356], [2.52, 0.006, -4.356], [6.296, 2.174, -4.359], [0.008, 4.362, -4.36], [5.033, 2.905, -3.852], [3.773, 5.09, -3.85], [6.292, 0.726, -3.843], [0.005, 2.909, -3.851], [-1.262, 5.086, -3.852], [1.26, 0.729, -3.853], [2.515, 2.91, -3.86], [1.264, 5.086, -3.849], [3.777, 0.732, -3.852], [5.036, 2.907, -2.313], [3.777, 5.088, -2.313], [6.294, 0.727, -2.313], [0.0, 2.907, -2.313], [-1.259, 5.088, -2.313], [1.259, 0.727, -2.313], [2.518, 2.907, -2.313], [1.259, 5.088, -2.313], [3.777, 0.727, -2.313], [-1.259, 3.634, -1.799], [-2.518, 5.814, -1.799], [0.0, 1.454, -1.799], [1.259, 3.634, -1.799], [0.0, 5.814, -1.799], [2.518, 1.454, -1.799], [3.777, 3.634, -1.799], [2.518, 5.814, -1.799], [5.036, 1.454, -1.799], [-1.259, 3.634, -0.257], [-2.518, 5.814, -0.257], [0.0, 1.454, -0.257], [1.259, 3.634, -0.257], [0.0, 5.814, -0.257], [2.518, 1.454, -0.257], [3.777, 3.634, -0.257], [2.518, 5.814, -0.257], [5.036, 1.454, -0.257], [0.0, 4.361, 0.257], [-1.259, 6.541, 0.257], [1.259, 2.18, 0.257], [2.518, 4.361, 0.257], [1.259, 6.541, 0.257], [3.777, 2.18, 0.257], [5.036, 4.361, 0.257], [0.0, 0.0, 0.257], [-1.259, 2.18, 0.257], [0.0, 4.361, 1.799], [-1.259, 6.541, 1.799], [1.259, 2.18, 1.799], [2.518, 4.361, 1.799], [1.259, 6.541, 1.799], [3.777, 2.18, 1.799], [5.036, 4.361, 1.799], [0.0, 0.0, 1.799], [-1.259, 2.18, 1.799], [1.259, 5.088, 2.313], [3.777, 0.727, 2.313], [2.518, 2.907, 2.313], [3.777, 5.088, 2.313], [6.294, 0.727, 2.313], [5.036, 2.907, 2.313], [-1.259, 5.088, 2.313], [1.259, 0.727, 2.313], [0.0, 2.907, 2.313], [1.258, 5.086, 3.852], [3.771, 0.725, 3.847], [2.515, 2.909, 3.855], [3.777, 5.091, 3.849], [6.298, 0.728, 3.846], [5.037, 2.911, 3.847], [-1.262, 5.09, 3.851], [1.257, 0.724, 3.854], [-0.003, 2.909, 3.858], [5.037, 1.456, 4.348], [3.778, 3.64, 4.36], [2.521, 5.814, 4.362], [2.512, 1.451, 4.364], [0.001, 1.455, 4.372], [-0.005, 5.81, 4.361], [1.257, 3.635, 4.373], [-1.261, 3.64, 4.373], [-2.52, 5.813, 4.372], [5.038, 1.457, 5.879], [2.521, 5.814, 5.903], [2.513, 1.45, 5.909], [3.775, 3.639, 5.906], [-0.008, 5.813, 5.903], [-0.009, 1.457, 5.925], [1.258, 3.634, 5.925], [-2.52, 5.813, 5.93], [-1.261, 3.636, 5.929], [3.779, 2.178, 6.372], [1.256, 6.544, 6.364], [-1.26, 6.537, 6.426], [6.287, 2.183, 6.434], [5.033, 4.361, 6.435], [3.774, 6.544, 6.431], [2.518, 4.365, 6.421], [1.253, 2.18, 6.43], [-0.002, 4.362, 6.433], [5.035, 0.004, 7.88], [3.775, 2.177, 7.897], [1.266, 2.179, 8.015], [2.513, 4.368, 8.022], [-3.788, 6.538, 8.032], [-1.258, 6.539, 8.031], [6.279, 2.171, 8.047], [5.028, 4.36, 8.048], [-0.006, 4.369, 8.046], [3.796, 0.73, 8.398], [1.253, 5.121, 8.444], [2.533, 2.899, 8.443], [6.264, 0.71, 8.448], [5.005, 2.894, 8.458], [1.26, 0.736, 8.497], [0.008, 2.902, 8.513], [-1.263, 5.087, 8.523], [3.765, 5.085, 8.508], [1.328, 6.47, 10.097], [3.756, 2.467, 10.119], [1.415, 0.705, 10.559], [0.026, 2.948, 10.574], [3.758, 5.0, 10.655], [-1.236, 5.04, 10.998], [1.556, 4.673, 12.045], [6.783, 0.824, 12.045], [3.62, 0.995, 12.16], [5.287, 3.001, 12.485], [1.402, 2.254, 13.01], [3.149, 5.573, 13.947], [-0.683, 5.439, 13.623], [3.175, 1.56, 14.877], [-0.566, 1.622, 14.825], [5.03, 4.036, 14.806], [1.181, 4.103, 14.94], [5.077, 0.097, 15.898], [1.309, 0.032, 15.901], [3.179, 3.346, 16.719], [-0.616, 3.325, 16.759], [3.213, 0.772, 17.746], [6.971, 0.77, 17.746], [-2.483, 4.805, 17.815], [1.31, 4.847, 17.838], [5.089, 2.282, 18.875], [1.31, 2.292, 18.808], [3.208, 5.534, 19.665], [-0.602, 5.532, 19.656], [3.151, 1.545, 20.658], [-0.532, 1.549, 20.666], [5.083, 4.056, 20.795], [1.3, 4.014, 20.756], [5.087, 0.03, 21.636], [1.308, 0.062, 21.837]]}, "structure_relaxed_in_r2scan": {"lattice_angstrom": [[7.553, 0.0, 0.0], [-3.777, 6.541, 0.0], [2.583, -0.386, 35.912]], "species": ["Ga", "Ga", "Au", "Au", "Au", "Au", "Ga", "Ga", "Ga", "Ga", "Ga", "C", "C", "C", "C", "C", "C", "C", "C", "C", "C", "C", "C", "C", "C", "C", "C", "C", "C", "C", "C", "C", "C", "C", "C", "C", "C", "C", "C", "C", "C", "C", "C", "C", "C", "C", "C", "C", "C", "C", "C", "C", "C", "C", "C", "C", "C", "C", "C", "C", "C", "C", "C", "C", "C", "C", "C", "C", "C", "C", "C", "C", "C", "C", "C", "C", "C", "C", "C", "C", "C", "C", "C", "C", "C", "C", "C", "C", "C", "C", "C", "C", "C", "C", "C", "C", "C", "C", "C", "C", "C", "C", "C", "C", "C", "C", "C", "C", "C", "C", "C", "C", "C", "C", "C", "C", "C", "C", "C", "C", "C", "C", "C", "C", "C", "C", "C", "C", "C", "C", "C", "C", "C", "C", "C", "C", "C", "C", "C", "C", "C", "C", "C", "C", "C", "C", "C", "C", "C", "C", "C", "C", "C", "C", "C", "C", "C", "C", "C", "C", "C", "C", "C", "C", "C", "C", "C", "C", "C", "C", "C", "C", "C", "Ga", "Ga", "Ga", "Ga", "Ga", "Au", "Au", "Au", "Au", "Ga", "Ga", "Ga", "Ga", "Au", "Au", "Au", "Au", "Ga", "Ga", "Ga", "Ga", "Au", "Au", "Au", "Au", "Ga", "Ga", "Ga", "Ga", "Au", "Au", "Au", "Au", "Ga", "Ga"], "cartesian_positions_angstrom": [[4.362, 3.689, -13.061], [0.59, 3.662, -13.052], [-1.28, 5.226, -12.132], [0.907, 1.303, -12.042], [4.158, 1.318, -12.039], [2.46, 5.24, -12.056], [2.5, 2.95, -10.669], [6.306, 1.171, -10.602], [0.461, 5.979, -10.217], [-2.984, 5.996, -10.216], [-1.262, 3.706, -10.076], [2.522, 2.91, -8.563], [6.297, 0.75, -8.507], [1.236, 5.112, -8.476], [3.794, 5.114, -8.477], [3.778, 0.697, -8.477], [5.055, 2.929, -8.442], [1.252, 0.692, -8.48], [-0.02, 2.935, -8.446], [-1.258, 5.071, -8.365], [3.785, 3.651, -8.068], [1.256, 3.647, -8.066], [2.514, 1.441, -8.092], [2.514, 5.83, -8.037], [5.033, 1.458, -8.038], [0.003, 1.464, -8.035], [-0.005, 5.815, -7.915], [-2.514, 5.809, -7.92], [-1.26, 3.627, -7.872], [3.773, 3.641, -6.448], [1.263, 3.642, -6.448], [2.517, 1.459, -6.452], [0.003, 1.46, -6.433], [5.033, 1.462, -6.433], [2.517, 5.827, -6.44], [-0.001, 5.817, -6.387], [-1.258, 3.627, -6.363], [-2.518, 5.817, -6.388], [3.772, 2.188, -5.941], [1.263, 2.189, -5.943], [2.518, 4.369, -5.942], [-0.003, 0.008, -5.916], [5.036, 0.01, -5.917], [-1.259, 2.175, -5.904], [5.03, 4.36, -5.899], [-1.259, 6.553, -5.904], [0.006, 4.36, -5.895], [3.774, 2.184, -4.376], [2.518, 4.366, -4.382], [1.26, 2.184, -4.378], [5.038, 0.005, -4.37], [5.028, 4.361, -4.363], [7.55, 0.006, -4.368], [2.517, 0.01, -4.364], [6.295, 2.174, -4.362], [0.007, 4.362, -4.359], [5.034, 2.908, -3.856], [3.774, 5.091, -3.855], [6.292, 0.727, -3.85], [0.002, 2.908, -3.855], [-1.261, 5.091, -3.855], [1.258, 0.732, -3.856], [2.516, 2.913, -3.864], [1.263, 5.092, -3.855], [3.777, 0.732, -3.856], [5.036, 2.907, -2.313], [3.777, 5.088, -2.313], [6.294, 0.727, -2.313], [0.0, 2.907, -2.313], [-1.259, 5.088, -2.313], [1.259, 0.727, -2.313], [2.518, 2.907, -2.313], [1.259, 5.088, -2.313], [3.777, 0.727, -2.313], [-1.259, 3.634, -1.799], [-2.518, 5.814, -1.799], [0.0, 1.454, -1.799], [1.259, 3.634, -1.799], [0.0, 5.814, -1.799], [2.518, 1.454, -1.799], [3.777, 3.634, -1.799], [2.518, 5.814, -1.799], [5.036, 1.454, -1.799], [-1.259, 3.634, -0.257], [-2.518, 5.814, -0.257], [0.0, 1.454, -0.257], [1.259, 3.634, -0.257], [0.0, 5.814, -0.257], [2.518, 1.454, -0.257], [3.777, 3.634, -0.257], [2.518, 5.814, -0.257], [5.036, 1.454, -0.257], [0.0, 4.361, 0.257], [-1.259, 6.541, 0.257], [1.259, 2.18, 0.257], [2.518, 4.361, 0.257], [1.259, 6.541, 0.257], [3.777, 2.18, 0.257], [5.036, 4.361, 0.257], [0.0, 0.0, 0.257], [-1.259, 2.18, 0.257], [0.0, 4.361, 1.799], [-1.259, 6.541, 1.799], [1.259, 2.18, 1.799], [2.518, 4.361, 1.799], [1.259, 6.541, 1.799], [3.777, 2.18, 1.799], [5.036, 4.361, 1.799], [0.0, 0.0, 1.799], [-1.259, 2.18, 1.799], [1.259, 5.088, 2.313], [3.777, 0.727, 2.313], [2.518, 2.907, 2.313], [3.777, 5.088, 2.313], [6.294, 0.727, 2.313], [5.036, 2.907, 2.313], [-1.259, 5.088, 2.313], [1.259, 0.727, 2.313], [0.0, 2.907, 2.313], [1.263, 5.086, 3.856], [3.777, 0.728, 3.854], [2.518, 2.91, 3.858], [3.777, 5.086, 3.852], [6.3, 0.728, 3.853], [5.039, 2.908, 3.854], [-1.259, 5.088, 3.856], [1.259, 0.726, 3.857], [-0.001, 2.907, 3.863], [5.042, 1.456, 4.358], [3.781, 3.638, 4.367], [2.525, 5.814, 4.365], [2.514, 1.453, 4.366], [0.002, 1.454, 4.378], [-0.001, 5.81, 4.362], [1.257, 3.634, 4.374], [-1.26, 3.637, 4.376], [-2.519, 5.812, 4.372], [5.042, 1.458, 5.89], [2.526, 5.81, 5.907], [2.514, 1.45, 5.908], [3.777, 3.637, 5.915], [-0.003, 5.81, 5.903], [0.002, 1.455, 5.934], [1.257, 3.636, 5.932], [-2.519, 5.815, 5.928], [-1.259, 3.635, 5.937], [3.777, 2.177, 6.383], [1.263, 6.541, 6.367], [-1.259, 6.535, 6.423], [6.295, 2.183, 6.438], [5.035, 4.364, 6.436], [3.778, 6.543, 6.437], [2.518, 4.36, 6.431], [1.261, 2.183, 6.438], [-0.004, 4.363, 6.435], [5.044, -0.002, 7.872], [3.785, 2.168, 7.904], [1.27, 2.18, 8.021], [2.52, 4.36, 8.032], [-3.781, 6.547, 8.034], [-1.251, 6.532, 8.018], [6.285, 2.175, 8.047], [5.028, 4.358, 8.056], [-0.0, 4.369, 8.054], [3.803, 0.718, 8.403], [1.26, 5.116, 8.443], [2.542, 2.888, 8.45], [6.266, 0.713, 8.455], [5.008, 2.893, 8.468], [1.276, 0.735, 8.494], [0.014, 2.906, 8.511], [-1.264, 5.082, 8.47], [3.769, 5.095, 8.506], [1.278, 6.552, 10.077], [3.776, 2.555, 10.156], [1.56, 0.704, 10.522], [0.012, 2.947, 10.561], [3.718, 5.089, 10.615], [-1.276, 4.987, 11.165], [1.545, 4.739, 11.993], [7.02, 0.801, 12.065], [3.643, 1.054, 12.181], [5.408, 2.916, 12.684], [1.485, 2.355, 13.094], [3.12, 5.626, 14.03], [-0.601, 5.551, 13.751], [3.185, 1.558, 14.978], [-0.638, 1.691, 14.85], [5.039, 4.144, 14.912], [1.202, 4.133, 15.031], [5.078, 0.118, 16.028], [1.264, 0.113, 16.001], [3.152, 3.362, 16.839], [-0.666, 3.352, 16.866], [3.238, 0.792, 17.886], [7.02, 0.802, 17.847], [-2.528, 4.843, 17.942], [1.276, 4.84, 17.965], [5.128, 2.264, 18.986], [1.358, 2.29, 18.969], [3.243, 5.556, 19.813], [-0.568, 5.536, 19.799], [3.17, 1.572, 20.848], [-0.57, 1.556, 20.842], [5.12, 4.019, 20.926], [1.345, 4.049, 20.91], [5.07, 0.069, 21.835], [1.286, 0.066, 21.933]]}}, {"contact_face": "(001)", "contact_strains_percent": [5.6, 4.8], "area_angstrom2": 49.4, "formula": "C162Au16Ga22", "electron_barrier_eV": 4.33, "hole_barrier_eV": 0.97, "interface_energy_J_per_m2": 3.47, "k_mesh": [4, 4, 1], "largest_force_eV_per_angstrom": 0.312, "relaxation_settled": true, "thickest_mixed_layer_angstrom": 0.0, "contact_atoms": 38, "contact_atoms_over_3.6_angstrom_from_the_semiconductors": 24, "structure_from_the_learned_potential": {"lattice_angstrom": [[7.553, 0.0, 0.0], [-3.777, 6.541, 0.0], [-3.938, 1.397, 32.426]], "species": ["Ga", "Ga", "Au", "Au", "Au", "Au", "Ga", "Ga", "Ga", "Ga", "Ga", "C", "C", "C", "C", "C", "C", "C", "C", "C", "C", "C", "C", "C", "C", "C", "C", "C", "C", "C", "C", "C", "C", "C", "C", "C", "C", "C", "C", "C", "C", "C", "C", "C", "C", "C", "C", "C", "C", "C", "C", "C", "C", "C", "C", "C", "C", "C", "C", "C", "C", "C", "C", "C", "C", "C", "C", "C", "C", "C", "C", "C", "C", "C", "C", "C", "C", "C", "C", "C", "C", "C", "C", "C", "C", "C", "C", "C", "C", "C", "C", "C", "C", "C", "C", "C", "C", "C", "C", "C", "C", "C", "C", "C", "C", "C", "C", "C", "C", "C", "C", "C", "C", "C", "C", "C", "C", "C", "C", "C", "C", "C", "C", "C", "C", "C", "C", "C", "C", "C", "C", "C", "C", "C", "C", "C", "C", "C", "C", "C", "C", "C", "C", "C", "C", "C", "C", "C", "C", "C", "C", "C", "C", "C", "C", "C", "C", "C", "C", "C", "C", "C", "C", "C", "C", "C", "C", "C", "C", "C", "C", "C", "C", "Ga", "Ga", "Ga", "Ga", "Ga", "Au", "Au", "Au", "Au", "Ga", "Ga", "Ga", "Ga", "Au", "Au", "Au", "Au", "Ga", "Ga", "Ga", "Ga", "Au", "Au", "Au", "Au", "Ga", "Ga"], "cartesian_positions_angstrom": [[1.801, 3.99, -12.923], [4.143, 0.937, -12.502], [1.4, 1.294, -12.18], [-0.703, 4.916, -12.18], [4.98, 3.005, -10.965], [6.355, 0.629, -10.947], [-0.073, 2.866, -10.536], [2.562, 2.842, -10.517], [1.212, 5.168, -10.505], [3.971, 5.194, -10.45], [2.529, 0.02, -10.113], [6.305, 0.712, -8.525], [5.026, 2.906, -8.525], [0.006, 2.917, -8.49], [3.747, 0.713, -8.461], [2.517, 2.897, -8.454], [3.784, 5.094, -8.436], [1.246, 5.081, -8.449], [-1.261, 5.115, -8.43], [1.279, 0.7, -8.424], [5.034, 1.441, -8.096], [0.008, 1.448, -8.054], [-1.271, 3.642, -8.054], [3.784, 3.634, -8.005], [2.515, 5.815, -8.002], [1.257, 3.626, -7.982], [2.513, 1.444, -7.948], [-0.005, 5.82, -7.946], [-2.514, 5.807, -7.928], [5.039, 1.457, -6.441], [-0.002, 1.446, -6.434], [2.514, 5.824, -6.42], [1.256, 3.635, -6.419], [3.783, 3.628, -6.423], [-1.263, 3.636, -6.431], [2.519, 1.46, -6.397], [0.002, 5.815, -6.395], [-2.517, 5.815, -6.388], [6.298, 2.18, -5.937], [5.036, 0.01, -5.911], [2.519, 4.362, -5.916], [3.785, 2.179, -5.911], [1.253, 2.182, -5.911], [7.549, -0.0, -5.901], [-0.002, 4.359, -5.905], [5.036, 4.358, -5.906], [2.52, 0.004, -5.889], [6.294, 2.181, -4.375], [5.037, 0.005, -4.363], [3.783, 2.182, -4.363], [2.519, 4.362, -4.366], [1.256, 2.181, -4.366], [-0.002, 0.005, -4.359], [-0.004, 4.36, -4.362], [2.519, 0.002, -4.359], [5.036, 4.359, -4.364], [5.038, 2.909, -3.851], [3.777, 5.089, -3.852], [6.294, 0.73, -3.85], [-0.0, 2.908, -3.852], [-1.261, 5.09, -3.849], [1.26, 0.729, -3.848], [2.519, 2.907, -3.854], [1.259, 5.088, -3.854], [3.776, 0.729, -3.85], [5.036, 2.907, -2.313], [3.777, 5.088, -2.313], [6.294, 0.727, -2.313], [0.0, 2.907, -2.313], [-1.259, 5.088, -2.313], [1.259, 0.727, -2.313], [2.518, 2.907, -2.313], [1.259, 5.088, -2.313], [3.777, 0.727, -2.313], [-1.259, 3.634, -1.799], [-2.518, 5.814, -1.799], [0.0, 1.454, -1.799], [1.259, 3.634, -1.799], [0.0, 5.814, -1.799], [2.518, 1.454, -1.799], [3.777, 3.634, -1.799], [2.518, 5.814, -1.799], [5.036, 1.454, -1.799], [-1.259, 3.634, -0.257], [-2.518, 5.814, -0.257], [0.0, 1.454, -0.257], [1.259, 3.634, -0.257], [0.0, 5.814, -0.257], [2.518, 1.454, -0.257], [3.777, 3.634, -0.257], [2.518, 5.814, -0.257], [5.036, 1.454, -0.257], [0.0, 4.361, 0.257], [-1.259, 6.541, 0.257], [1.259, 2.18, 0.257], [2.518, 4.361, 0.257], [1.259, 6.541, 0.257], [3.777, 2.18, 0.257], [5.036, 4.361, 0.257], [0.0, 0.0, 0.257], [-1.259, 2.18, 0.257], [0.0, 4.361, 1.799], [-1.259, 6.541, 1.799], [1.259, 2.18, 1.799], [2.518, 4.361, 1.799], [1.259, 6.541, 1.799], [3.777, 2.18, 1.799], [5.036, 4.361, 1.799], [0.0, 0.0, 1.799], [-1.259, 2.18, 1.799], [1.259, 5.088, 2.313], [3.777, 0.727, 2.313], [2.518, 2.907, 2.313], [3.777, 5.088, 2.313], [6.294, 0.727, 2.313], [5.036, 2.907, 2.313], [-1.259, 5.088, 2.313], [1.259, 0.727, 2.313], [0.0, 2.907, 2.313], [1.263, 5.086, 3.85], [3.781, 0.726, 3.855], [2.523, 2.909, 3.853], [3.782, 5.087, 3.848], [6.299, 0.731, 3.848], [5.039, 2.909, 3.854], [-1.256, 5.087, 3.851], [1.259, 0.73, 3.852], [0.002, 2.91, 3.852], [0.002, 1.46, 4.369], [3.784, 3.635, 4.367], [1.259, 3.634, 4.367], [5.041, 1.458, 4.365], [-1.254, 3.635, 4.375], [-2.512, 5.815, 4.36], [2.522, 5.816, 4.354], [0.003, 5.808, 4.365], [2.52, 1.454, 4.367], [2.518, 5.816, 5.885], [0.004, 1.46, 5.909], [3.78, 3.634, 5.911], [5.039, 1.461, 5.908], [1.253, 3.643, 5.914], [-2.509, 5.81, 5.902], [-0.001, 5.815, 5.913], [2.514, 1.458, 5.917], [-1.258, 3.64, 5.937], [2.516, 4.362, 6.397], [0.007, 0.002, 6.386], [1.264, 6.544, 6.397], [3.78, 2.184, 6.423], [1.255, 2.192, 6.426], [-2.515, 4.364, 6.436], [-1.258, 6.537, 6.423], [-1.254, 2.183, 6.433], [-0.001, 4.368, 6.444], [3.767, 6.54, 7.924], [2.52, 4.376, 7.946], [1.257, 6.54, 7.946], [3.772, 2.188, 7.986], [1.249, 2.181, 8.007], [-1.263, 6.534, 8.003], [5.027, 4.369, 8.055], [6.296, 2.169, 8.055], [0.005, 4.363, 8.097], [3.755, 5.11, 8.433], [2.514, 2.923, 8.453], [6.291, 0.695, 8.427], [1.244, 0.718, 8.433], [1.286, 5.104, 8.462], [3.779, 0.731, 8.451], [5.022, 2.901, 8.49], [-1.264, 5.095, 8.531], [0.002, 2.899, 8.531], [2.493, 5.8, 10.113], [1.041, 0.609, 10.447], [2.46, 2.979, 10.513], [3.812, 0.644, 10.508], [5.098, 2.944, 10.538], [-1.328, 5.182, 10.948], [0.048, 2.808, 10.973], [3.629, 4.503, 12.189], [5.724, 0.887, 12.192], [0.88, 4.884, 12.513], [3.189, 1.809, 12.9], [-1.89, 5.482, 13.526], [0.019, 2.199, 13.562], [4.995, 2.872, 14.43], [2.564, 5.84, 14.399], [1.863, 1.063, 15.011], [0.009, 4.424, 15.033], [2.763, 3.617, 15.624], [4.768, 0.671, 15.89], [-1.68, 3.569, 16.792], [0.112, -0.033, 16.553], [-0.783, 6.142, 17.414], [1.061, 2.792, 17.393], [3.632, 4.282, 17.994], [6.092, 1.353, 18.036], [2.965, 1.718, 18.903], [1.067, 5.021, 18.866]]}, "structure_relaxed_in_r2scan": {"lattice_angstrom": [[7.553, 0.0, 0.0], [-3.777, 6.541, 0.0], [-3.978, 1.431, 32.427]], "species": ["Ga", "Ga", "Au", "Au", "Au", "Au", "Ga", "Ga", "Ga", "Ga", "Ga", "C", "C", "C", "C", "C", "C", "C", "C", "C", "C", "C", "C", "C", "C", "C", "C", "C", "C", "C", "C", "C", "C", "C", "C", "C", "C", "C", "C", "C", "C", "C", "C", "C", "C", "C", "C", "C", "C", "C", "C", "C", "C", "C", "C", "C", "C", "C", "C", "C", "C", "C", "C", "C", "C", "C", "C", "C", "C", "C", "C", "C", "C", "C", "C", "C", "C", "C", "C", "C", "C", "C", "C", "C", "C", "C", "C", "C", "C", "C", "C", "C", "C", "C", "C", "C", "C", "C", "C", "C", "C", "C", "C", "C", "C", "C", "C", "C", "C", "C", "C", "C", "C", "C", "C", "C", "C", "C", "C", "C", "C", "C", "C", "C", "C", "C", "C", "C", "C", "C", "C", "C", "C", "C", "C", "C", "C", "C", "C", "C", "C", "C", "C", "C", "C", "C", "C", "C", "C", "C", "C", "C", "C", "C", "C", "C", "C", "C", "C", "C", "C", "C", "C", "C", "C", "C", "C", "C", "C", "C", "C", "C", "C", "Ga", "Ga", "Ga", "Ga", "Ga", "Au", "Au", "Au", "Au", "Ga", "Ga", "Ga", "Ga", "Au", "Au", "Au", "Au", "Ga", "Ga", "Ga", "Ga", "Au", "Au", "Au", "Au", "Ga", "Ga"], "cartesian_positions_angstrom": [[1.843, 3.979, -12.804], [4.174, 0.904, -12.558], [1.437, 1.218, -12.16], [-0.67, 4.916, -12.15], [4.961, 3.024, -11.061], [6.358, 0.644, -11.001], [-0.089, 2.866, -10.539], [2.581, 2.813, -10.486], [1.229, 5.188, -10.493], [3.988, 5.22, -10.448], [2.57, -0.007, -10.065], [6.303, 0.724, -8.508], [5.031, 2.921, -8.503], [0.016, 2.921, -8.492], [3.754, 0.718, -8.455], [2.515, 2.903, -8.448], [3.792, 5.1, -8.437], [1.254, 5.093, -8.451], [-1.262, 5.125, -8.422], [1.28, 0.716, -8.409], [5.035, 1.46, -8.098], [0.008, 1.454, -8.055], [-1.262, 3.647, -8.059], [3.782, 3.636, -8.013], [2.521, 5.823, -8.011], [1.262, 3.639, -7.994], [2.518, 1.459, -7.943], [0.004, 5.82, -7.945], [-2.518, 5.821, -7.923], [5.035, 1.452, -6.444], [-0.003, 1.456, -6.432], [2.52, 5.82, -6.429], [1.258, 3.634, -6.429], [3.781, 3.632, -6.428], [-1.259, 3.632, -6.433], [2.521, 1.459, -6.394], [0.005, 5.813, -6.399], [-2.52, 5.815, -6.385], [6.288, 2.178, -5.936], [5.04, 0.004, -5.922], [2.517, 4.361, -5.928], [3.785, 2.183, -5.919], [1.256, 2.183, -5.918], [7.55, 0.007, -5.912], [0.001, 4.358, -5.919], [5.036, 4.356, -5.914], [2.519, 0.001, -5.893], [6.292, 2.178, -4.374], [5.038, 0.001, -4.374], [3.782, 2.178, -4.371], [2.517, 4.362, -4.38], [1.255, 2.182, -4.371], [-0.003, 0.005, -4.368], [-0.002, 4.354, -4.373], [2.518, -0.001, -4.36], [5.034, 4.357, -4.37], [5.036, 2.907, -3.857], [3.774, 5.088, -3.857], [6.292, 0.727, -3.855], [-0.004, 2.904, -3.856], [-1.259, 5.083, -3.854], [1.258, 0.729, -3.852], [2.52, 2.908, -3.858], [1.257, 5.086, -3.858], [3.78, 0.726, -3.853], [5.036, 2.907, -2.313], [3.777, 5.088, -2.313], [6.294, 0.727, -2.313], [0.0, 2.907, -2.313], [-1.259, 5.088, -2.313], [1.259, 0.727, -2.313], [2.518, 2.907, -2.313], [1.259, 5.088, -2.313], [3.777, 0.727, -2.313], [-1.259, 3.634, -1.799], [-2.518, 5.814, -1.799], [0.0, 1.454, -1.799], [1.259, 3.634, -1.799], [0.0, 5.814, -1.799], [2.518, 1.454, -1.799], [3.777, 3.634, -1.799], [2.518, 5.814, -1.799], [5.036, 1.454, -1.799], [-1.259, 3.634, -0.257], [-2.518, 5.814, -0.257], [0.0, 1.454, -0.257], [1.259, 3.634, -0.257], [0.0, 5.814, -0.257], [2.518, 1.454, -0.257], [3.777, 3.634, -0.257], [2.518, 5.814, -0.257], [5.036, 1.454, -0.257], [0.0, 4.361, 0.257], [-1.259, 6.541, 0.257], [1.259, 2.18, 0.257], [2.518, 4.361, 0.257], [1.259, 6.541, 0.257], [3.777, 2.18, 0.257], [5.036, 4.361, 0.257], [0.0, 0.0, 0.257], [-1.259, 2.18, 0.257], [0.0, 4.361, 1.799], [-1.259, 6.541, 1.799], [1.259, 2.18, 1.799], [2.518, 4.361, 1.799], [1.259, 6.541, 1.799], [3.777, 2.18, 1.799], [5.036, 4.361, 1.799], [0.0, 0.0, 1.799], [-1.259, 2.18, 1.799], [1.259, 5.088, 2.313], [3.777, 0.727, 2.313], [2.518, 2.907, 2.313], [3.777, 5.088, 2.313], [6.294, 0.727, 2.313], [5.036, 2.907, 2.313], [-1.259, 5.088, 2.313], [1.259, 0.727, 2.313], [0.0, 2.907, 2.313], [1.255, 5.082, 3.853], [3.774, 0.719, 3.86], [2.521, 2.905, 3.859], [3.778, 5.089, 3.852], [6.294, 0.728, 3.853], [5.038, 2.905, 3.857], [-1.263, 5.086, 3.856], [1.253, 0.73, 3.857], [-0.007, 2.914, 3.858], [-0.005, 1.464, 4.369], [3.783, 3.634, 4.371], [1.255, 3.629, 4.369], [5.034, 1.454, 4.372], [-1.264, 3.637, 4.375], [-2.517, 5.814, 4.369], [2.514, 5.813, 4.361], [-0.005, 5.803, 4.375], [2.516, 1.45, 4.377], [2.515, 5.817, 5.894], [-0.003, 1.465, 5.914], [3.774, 3.636, 5.918], [5.028, 1.453, 5.918], [1.249, 3.633, 5.918], [-2.52, 5.808, 5.913], [-0.009, 5.815, 5.923], [2.517, 1.453, 5.926], [-1.258, 3.637, 5.937], [2.509, 4.36, 6.396], [-0.002, 0.006, 6.387], [1.252, 6.541, 6.404], [3.772, 2.184, 6.425], [1.255, 2.185, 6.424], [-2.52, 4.36, 6.433], [-1.266, 6.537, 6.429], [-1.265, 2.183, 6.432], [-0.003, 4.363, 6.438], [3.775, 6.542, 7.923], [2.519, 4.354, 7.945], [1.254, 6.539, 7.946], [3.773, 2.181, 7.991], [1.254, 2.18, 8.008], [-1.264, 6.536, 8.008], [5.029, 4.365, 8.057], [6.295, 2.172, 8.057], [0.004, 4.36, 8.095], [3.756, 5.104, 8.404], [2.518, 2.91, 8.447], [6.295, 0.696, 8.422], [1.244, 0.718, 8.436], [1.286, 5.101, 8.451], [3.779, 0.726, 8.447], [5.018, 2.897, 8.494], [-1.266, 5.095, 8.506], [0.006, 2.896, 8.499], [2.468, 5.821, 10.063], [1.051, 0.585, 10.446], [2.455, 2.996, 10.484], [3.808, 0.617, 10.49], [5.127, 2.938, 10.541], [-1.319, 5.161, 11.001], [0.075, 2.778, 11.068], [3.602, 4.576, 12.156], [5.703, 0.881, 12.155], [0.862, 4.893, 12.562], [3.172, 1.803, 12.801], [-1.904, 5.43, 13.603], [-0.057, 2.122, 13.648], [4.901, 2.898, 14.435], [2.618, 5.974, 14.426], [1.946, 1.086, 14.977], [0.061, 4.388, 15.051], [2.714, 3.701, 15.626], [4.627, 0.631, 15.844], [-1.659, 3.501, 16.797], [0.2, 0.025, 16.586], [-0.901, 6.122, 17.454], [0.993, 2.827, 17.38], [3.704, 4.294, 17.991], [5.99, 1.232, 18.0], [2.956, 1.774, 18.831], [1.11, 5.094, 18.784]]}}], "notes_on_the_results": {"notes": ["the search could add or remove atoms at the chemical potentials given, as if from a reservoir, and the interface energy includes what that gained; had the two crystals been their only source, with pure elements left over, the same cells would give 3.74 J/m², or less if those elements reacted in turn"]}, "run_times": ["structure search with the learned potential PET-MAD, 2 runs (200 to 208 atoms): 1,495 to 1,531 s each on 16 vCPUs (AMD EPYC).", "r²SCAN relaxation in our DFT code, 2 runs (200 to 208 atoms): 254 to 383 s each on 16 vCPUs (AMD EPYC).", "r²SCAN single point in our DFT code (208 atoms): 678 s on 16 vCPUs (AMD EPYC).", "r²SCAN single point in our DFT code (200 atoms): 111 s on 16 vCPUs (AMD EPYC)."]}